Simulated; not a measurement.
{"formula": "La6ZnAl3", "space_group": "P2_1/m", "property": "plasma frequency and Fermi velocity", "method": {"name": "r²SCAN", "program": "The DFT code and BoltzTraP2 26.3.1", "known_error": "In our tests on 28 metals, its plasma frequencies missed the measured ones by 13% in the median and were mostly too high, most of all in the magnets Fe and FeSn, at 1.7 and 2.6 times the measured."}, "notes": ["BoltzTraP2 interpolated the bands from 1950 irreducible k-points. The sums over the Fermi surface are at 300 K, without spin–orbit coupling. The plasma frequency is Drude's, unscreened. All electrons are taken to have one mean free path λ, which isn't calculated. Correlations that make electrons heavier are left out."], "structure": {"cell": {"a": 9.587, "b": 5.275, "c": 11.903, "beta": 107.25}, "sites": [["La", "2e", 0.0351, 0.25, 0.4187], ["La", "2e", 0.2458, 0.25, 0.0015], ["La", "2e", 0.3766, 0.25, 0.3569], ["La", "2e", 0.4036, 0.25, 0.6258], ["La", "2e", 0.6567, 0.25, 0.19], ["La", "2e", 0.8404, 0.25, 0.8309], ["Zn", "2e", 0.5379, 0.25, 0.9047], ["Al", "2e", 0.1187, 0.25, 0.7233], ["Al", "2e", 0.7305, 0.25, 0.529], ["Al", "2e", 0.9641, 0.25, 0.129]], "relaxed_in": "r²SCAN", "starting_structure": "a calculated one from the Alexandria database"}, "values": {"plasma_frequency_eV": 1.59, "rms_fermi_velocity_1e5_m_per_s": 1.88, "resistivity_times_mean_free_path_1e-16_ohm_m2": 39.8, "lowest_plasma_frequency_eV": 1.41, "highest_plasma_frequency_eV": 1.7, "resistivity_times_mean_free_path_along_best_axis_1e-16_ohm_m2": 36.4, "resistivity_times_mean_free_path_along_worst_axis_1e-16_ohm_m2": 47.6}, "ground_state": {"method": "r²SCAN", "program": "dft", "energy_above_hull_meV_per_atom": 48, "magnetic_order": "none"}, "notes_on_the_results": {"notes": ["The plasma frequency is 1.70 eV at 15° from [101], 1.66 along b and 1.41 at 2° from [10−1], with a root mean square of 1.59. On their own k-mesh, these sums have 0.79 states per eV and atom at the Fermi level.", "The resistivity times λ is 36.4 × 10⁻¹⁶ Ω m² at 10° from [101], 37.2 along b and 47.6 at 2° from [10−1], with a harmonic mean of 39.8."]}, "run_times": {"this_property": ["r²SCAN single point with band energies, 10 runs (20 atoms, 84 k-points): from 27 s (bands at 44 k-points) to 2.1 min (bands at 975 k-points) on 16 vCPUs (AMD EPYC), summing to 12 min.", "BoltzTraP2, band interpolation and Boltzmann transport, 5 runs (20 atoms): from 2 s (11 bands, 44 irreducible k-points) to 16 s (13 bands, 1,950 irreducible k-points) on 4 vCPUs (Intel Xeon), summing to 27 s.", "Together these used 3.3 vCPU-hours."]}}